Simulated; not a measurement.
{"formula": "SnB4S7", "space_group": "Pmn2_1", "property": "surface energy and band edges", "of": {"face": "(1 0 0)", "terminations": ["SnS, with BS2 at 1.70 Å beneath it as cut", "BS2, with S at 1.49 Å beneath it as cut"]}, "method": {"name": "r²SCAN on a slab, with HSE06 for the band edges that are marked so", "program": "dft", "known_error": "In our tests on ten faces, ionisation energies were on average 0.4 eV off in HSE06 and 0.8 in r²SCAN, and up to 1.1 and 1.7 too low (MgO), and seven faces' affinities 0.3 and 0.4 eV off on average, and up to 0.9 and 1.2; the surface energy is untested."}, "notes": ["The band edges are the crystal's own, and leave out the face's states in the gap, which either side may hold.", "The cut breaks 6.8 Sn–S (2.88 to 2.89 Å) and 3.4 B–S (1.96 Å) bonds per nm², for the two new faces together.", "The slab's two sides differ, so its energy and stress are their means, and any pair of numbers is in the order of the terminations.", "The slab is bare and stoichiometric. A learned potential (PET-OMat) chose its cut and starting positions, from which r²SCAN relaxed it, with its middle held. A reconstruction may have been missed.", "The values leave out spin–orbit coupling.", "The remaining notes are on the crystal's structure and ground state.", "The gap in r²SCAN is typically 20 to 30% too narrow, by our tests."], "values": {"mean_surface_energy_J_per_m2": 0.34, "ionisation_energy_eV": [5.34, 5.9], "electron_affinity_eV": [2.83, 3.4], "ionisation_energy_hse06_eV": [5.58, 6.2], "electron_affinity_hse06_eV": [2.56, 3.18], "empty_surface_states_below_conduction_bottom_eV": 0.99, "mean_tensile_surface_stress_averaged_over_directions_N_per_m": 0.1, "outer_atoms_move_out_from_slab_middle_A": [{"Sn": -0.06, "S": 0.11}, {"S": -0.03, "B": -0.47}]}, "structure": {"cell": {"a": 13.354, "b": 5.501, "c": 5.324}, "sites": [["Sn", "2a", 0, 0.1231, 0], ["B", "4b", 0.1255, 0.6624, 0.2742], ["B", "4b", 0.2485, 0.1706, 0.2949], ["S", "2a", 0, 0.8109, 0.3895], ["S", "4b", 0.1277, 0.3321, 0.3823], ["S", "4b", 0.128, 0.7092, 0.9178], ["S", "4b", 0.2388, 0.8371, 0.4182]], "relaxed_in": "r²SCAN", "starting_structure": "a calculated one from the Alexandria database", "slab": {"atoms": 48, "thickness_A": 26.7, "surface_cell": {"a": 5.32, "b": 5.5, "gamma": 90.0}}}, "ground_state": {"method": "r²SCAN", "program": "dft", "energy_above_hull_meV_per_atom": 16, "magnetic_order": "none"}, "notes_on_the_results": {"notes": ["Another cut of this face gives 0.35 J/m²."]}, "run_times": {"this_property": ["The learned potential PET-OMat, first guess at the structure, which DFT may not use (24 atoms): 10 s on 4 vCPUs (AMD EPYC).", "The learned potential PET-OMat, screening and relaxations of candidate slabs, 4 runs: from 91 s (at most 128 atoms, 1 face) to 6.2 min (at most 128 atoms, 13 faces) on 16 vCPUs (AMD EPYC), summing to 12 min.", "r²SCAN relaxation in a fixed cell, 8 runs (cell with vacuum): from 18 s (48 atoms, 6 k-points, 5 steps) to 76 s (120 atoms, 4 k-points, 7 steps) on 16 vCPUs (AMD EPYC), summing to 4.7 min.", "r²SCAN single point, 11 runs (cell with vacuum): from 8 s (24 atoms, 16 k-points) to 54 s (120 atoms, 8 k-points) on 16 vCPUs (AMD EPYC), summing to 4.3 min.", "r²SCAN single point, 6 runs: from 14 s (24 atoms, 9 k-points, cell with vacuum) to 23 s (48 atoms, 16 k-points) on 4 vCPUs (AMD EPYC), summing to 1.8 min.", "r²SCAN single point with band energies, 4 runs (cell with vacuum): from 39 s (72 atoms, 8 k-points, bands at 18 k-points) to 2.6 min (120 atoms, 8 k-points, bands at 18 k-points) on 16 vCPUs (AMD EPYC), summing to 6.0 min.", "r²SCAN single point with band energies, 2 runs (24 atoms, bands at 1 k-point): 11 s (18 k-points) and 13 s (24 k-points) on 4 vCPUs (AMD EPYC).", "HSE06 single point with band energies (24 atoms, 24 k-points, bands at 1 k-point): 23 s on 16 vCPUs (AMD EPYC).", "HSE06 single point, 4 runs (cell with vacuum): from 27 s (24 atoms, 9 k-points) to 1.9 min (72 atoms, 3 k-points) on 16 vCPUs (AMD EPYC), summing to 4.5 min.", "Together these used 8.6 vCPU-hours.", "These runs were for 4 cuts of its faces together."]}}